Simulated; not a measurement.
{"series": "infrared bands: on hydroxylated α-Al₂O₃(0001), with 15.3 bridging OH per nm²: HfCl₄ loses one Cl after another, the first as it arrives from the gas", "what_changes": "the number of ligands already lost", "about": "These values are gathered from the members' own records, and the series may have further members that aren't given here. A pair of members is compared in the methods that have both. The methods disagree on it if two put it in opposite orders, each by more than any stated margin, and it's otherwise too close to tell if one is within that margin. Signs are counted likewise. A percentage is null where the mean size is within the margin. Agreement between methods doesn't show that they're right.", "quantities": [{"quantity": "the harmonic wavenumber of the highest heavy-atom stretch of O on two A and M, after the step, in cm⁻¹", "methods_and_checks": ["Plane-wave PAW DFT on slabs in VASP 6.6.1, with each method's force constants at its own minimum, for the atoms around the named group alone. In the quantity's name, M stands for an added group's central atom, A for one of the face's own atoms other than C, N, O or a chalcogen, and Hal for a halogen. A mean is over r²SCAN+rVV10's modes of that motion, by our code's assignment, whatever their phase or intensity, so neither it nor a highest mode need be where a member's band peaks. The other methods' modes are matched to those. Anharmonicity, which these values lack, lowers a stretch of H by about 4%, or more if it's hydrogen-bonded. Against 27 measured bands of groups on oxides and nitrides, mostly as powders or films, r²SCAN+rVV10's wavenumbers (with anharmonicity for stretches of H, and otherwise harmonic) are a median 1.5% off, or 27 cm⁻¹, with 11 too high. 25 are within 6%, and the worst is 9% off. Of 24 differences of 20 cm⁻¹ or more between like bands, 19 have the right sign, and their median error is 60%. 2 more measured bands couldn't be matched with a calculated one. 1 hadn't finished, and couldn't turn the verdict. That missed our marks, which were a median of 2.5%, nine in ten within 6%, four signs in five, and differences to 50%."], "members": [{"member": "0", "note": "Here it's the highest heavy-atom stretch of O on two Al and Hf.", "r²SCAN+rVV10": 763.0, "rev-vdW-DF2": 738.0, "PBEsol": 740.0}, {"member": "2", "note": "Here it's the highest heavy-atom stretch of O on two Al and Hf. Its own record lists a doubt.", "r²SCAN+rVV10": 887.0, "rev-vdW-DF2": 869.0, "PBEsol": 868.0}], "agreement": {"margin": 10.0, "all methods": {"on_each_member's_sign": {"agree": 2, "disagree": 0}, "on_each_pair's_order": {"agree": 1, "disagree": 0}}, "rev-vdW-DF2 against r²SCAN+rVV10": {"on_each_member's_sign": {"agree": 2, "disagree": 0}, "on_each_pair's_order": {"agree": 1, "disagree": 0}, "mean_difference": -21.5, "mean_absolute_difference_as_percent_of_the_mean_size": 2.6, "mean_absolute_difference_in_changes_between_members_as_percent_of_their_mean_size": 5.6}, "PBEsol against r²SCAN+rVV10": {"on_each_member's_sign": {"agree": 2, "disagree": 0}, "on_each_pair's_order": {"agree": 1, "disagree": 0}, "mean_difference": -21.0, "mean_absolute_difference_as_percent_of_the_mean_size": 2.5, "mean_absolute_difference_in_changes_between_members_as_percent_of_their_mean_size": 3.2}}}]}